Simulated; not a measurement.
{"formula": "Ti2CS", "space_group": "P6_3/mmc", "property": "the thermal expansion, the Grüneisen parameter, and the volume and bulk modulus when warm", "method": {"name": "quasi-harmonic phonons, starting from the crystal as relaxed in r²SCAN", "program": "The DFT code; the learned potential PET-OMAD; the learned potential PET-MAD; the learned potential PET-OMat", "settings": {"functional": "PBEsol", "axes": false}, "run_in": "PBEsol", "by_quantity": ["bulk modulus: PBEsol, Reuss's bound at 300 K, on the crystal relaxed again in that", "Grüneisen parameter: PBEsol, quasi-harmonic to first order, at 300 K, on the crystal relaxed again in that", "heat capacity: PBEsol, quasi-harmonic to first order, at constant pressure, with the electrons' part, if any, at 300 K, on the crystal relaxed again in that", "linear thermal expansion: PBEsol, quasi-harmonic to first order, at 300 K, on the crystal relaxed again in that; a mean over directions", "mean linear thermal expansion: PBEsol, quasi-harmonic to first order, on the crystal relaxed again in that; a mean over directions"], "in_general": "Phonons at a few wavevectors are calculated with the crystal pulled and pushed, after relaxing it in the chosen functional. Grüneisen's relation gives the expansion, at the volume of 0 K. Further anharmonicity and magnetic disorder are left out. For 50 simple crystals at 300 K, PBEsol and r²SCAN were typically 5–10% off measurement, and one time in ten a quarter off (Adachi, 2009; Corruccini and Gniewek, 1961; others). The DFT code gives the forces and stresses. Our own scripts take the compliance and the phonons by finite differences, and sum over the modes. Learned potentials, on structures that they relaxed, usually guide the choice of wavevectors and swelling.", "caveats": ["Learned potentials only chose its wavevectors and screened its stability.", "This first-order formula was chosen here over the full quasi-harmonic one because it matched measured expansions better, and this crystal may have been among those compared."]}, "structure": {"cell": {"a": 3.203, "c": 11.222}, "sites": [["Ti", "4f", "1/3", "2/3", 0.599], ["C", "2a", 0, 0, 0], ["S", "2c", "1/3", "2/3", 0.25]], "relaxed_in": "r²SCAN", "starting_structure": "a measured one from the Crystallography Open Database"}, "values": {"mean_linear_thermal_expansion_at_300_K_by_PBEsol_in_10⁻⁶/K": 6.9, "mean_linear_thermal_expansion_from_300_to_1000_K_by_PBEsol_in_10⁻⁶/K": 8.3, "mean_Grüneisen_parameter_at_300_K_by_PBEsol": 1.49, "thermal_pressure_coefficient_at_300_K_by_PBEsol_in_MPa/K": 3.94, "Reuss_bulk_modulus_at_300_K_by_PBEsol_in_GPa": "188.0 (and 195.0 at 0 K without vibrations)", "heat_capacity_at_constant_pressure_at_300_K_by_PBEsol_in_J/(K·mol_of_atoms)": 19.6, "volume_at_300_K_with_vibrations_by_PBEsol_in_Å³_per_atom": "12.21 (and 12.09 without them)", "mean_linear_thermal_expansion_at_300_K_in_the_full_quasi-harmonic_approximation_by_PBEsol_in_10⁻⁶/K": 7.1, "share_of_the_positive_part_of_the_expansion_at_300_K_that_modes_with_a_negative_Grüneisen_parameter_cancel_by_PBEsol_in_%": 0}, "notes_on_the_results": {"notes": ["Thermal expansion, quasi-harmonic to first order, in the DFT code with PBEsol, after relaxing the crystal again in that method, to 12.09 Å³ per atom. The phonons are frozen waves at 2 special wavevectors, in supercells of up to 32 atoms, with the crystal pulled and pushed by up to 0.8%. The wavevectors were chosen by the learned potentials PET-OMAD and PET-MAD, which give 7.0 and 9.5 × 10⁻⁶/K for the mean coefficient, on structures that the potentials relaxed and DFT didn't. In our tests such a set typically missed a denser one's mean coefficient by 1%, and one time in ten by 4%.", "At 300 K the mean linear coefficient is 6.9 × 10⁻⁶/K. The mean coefficient is 2.0 at 100 K, 5.3 at 200 K, 7.7 at 400 K, 8.1 at 500 K, 8.6 at 700 K, 8.9 at 1000 K and 9.1 at 1300 K, and averages 8.3 from 300 to 1000 K. The modes and the stiffness are kept as at 0 K, so a real crystal's coefficient usually rises further when hot.", "At 300 K the coefficient is the mean Grüneisen parameter, 1.49, times the heat capacity, 2.64 J/(K cm³), over three times the bulk modulus, 190.2 GPa by Reuss's bound, all at the volume that zero-point motion gives at 0 K. The first two multiply to the thermal pressure coefficient, by which the pressure rises at fixed volume: 3.94 MPa/K. The full quasi-harmonic approximation, which lets the crystal soften as it swells and here, as a simplification, takes each frequency as a straight line in the strain, gives 7.1 × 10⁻⁶/K, which is no surer.", "The lowest third of the modes, at 226 cm⁻¹ on average and with 80% of their kinetic energy on Ti, have a Grüneisen parameter of 1.34, and add 2.4 × 10⁻⁶/K to the mean coefficient. For the middle third (323 cm⁻¹, 52% on Ti) those are 1.67 and 2.7, and for the highest (547 cm⁻¹, 70% on C) 1.46 and 1.7. In our test, a finer set of wavevectors typically moved such a parameter by under 0.1, but by up to 0.4, and a frequency by up to 6%. The electrons add 0.1 × 10⁻⁶/K to the mean coefficient. No mode at these wavevectors has a negative Grüneisen parameter.", "Zero-point motion changes the static crystal's volume by +0.69%, and warming to 300 K by a further +0.32%, which makes 12.21 Å³ per atom. That takes the bulk modulus from the static crystal's 195.0 GPa to 188.0. The heat capacity at 300 K is 19.4 J/(K·mol of atoms) at constant volume, and 19.6 at constant pressure. Of each, 0.2 is the electrons'.", "The calculated modes' frequencies follow, in cm⁻¹ at the volume of 0 K, with each one's Grüneisen parameter under an even pressure in brackets. At q = (1/4, 0, 1/2), which stands for 50.0% of the zone: 2 × 166 (1.25), 2 × 169 (1.09), 2 × 227 (1.31), 2 × 255 (1.58), 2 × 268 (1.44), 2 × 324 (1.77), 2 × 326 (1.54), 2 × 351 (2.05), 2 × 382 (1.78), 2 × 573 (1.20), 2 × 623 (1.37), 2 × 625 (1.36). At q = (1/4, 1/4, 1/2), which stands for 50.0% of the zone: 2 × 229 (1.05), 2 × 240 (1.46), 2 × 254 (1.54), 2 × 281 (1.43), 2 × 298 (1.12), 2 × 313 (1.61), 2 × 340 (2.03), 2 × 346 (1.87), 2 × 381 (1.73), 2 × 561 (1.25), 2 × 616 (1.36), 2 × 619 (1.37). Here q is in the reciprocal axes of the conventional cell.", "In DFT the crystal is stable at the wavevectors that were calculated, near the volume that zero-point motion gives it, and hasn't been tested elsewhere. The electrons are smeared by 0.25 eV, which can hide an instability that comes from states near the Fermi level. The crystal is stable throughout the zone in the learned potentials PET-OMAD, PET-MAD and PET-OMat, on structures that the potentials relaxed and DFT didn't. Left out are defects, melting and other changes of phase, and any anharmonicity beyond the modes' shift with strain."], "on_the_method": {"caveats": ["The wavevectors were chosen by the learned potentials PET-OMAD and PET-MAD, which give 7.0 and 9.5 × 10⁻⁶/K for the mean coefficient, on structures that the potentials relaxed and DFT didn't. In our tests such a set typically missed a denser one's mean coefficient by 1%, and one time in ten by 4%.", "For the middle third (323 cm⁻¹, 52% on Ti) those are 1.67 and 2.7, and for the highest (547 cm⁻¹, 70% on C) 1.46 and 1.7. In our test, a finer set of wavevectors typically moved such a parameter by under 0.1, but by up to 0.4, and a frequency by up to 6%."]}}, "run_times": {"this_calculation": ["PBEsol single point, 12 runs (8 atoms): from 2 s (98 k-points) to 7 s (1,280 k-points) on 4 vCPUs, summing to 68 s.", "PBEsol single point, 14 runs (32 atoms): from 10 s (72 k-points) to 34 s (84 k-points) on 16 vCPUs, summing to 4.0 min.", "PBEsol relaxation (8 atoms, 576 k-points, 6 steps): 26 s on 4 vCPUs (Intel Xeon).", "The learned potential PET-OMAD, relaxation, and quasi-harmonic phonons in supercells (8-atom unit cell): 44 s on 4 vCPUs (Intel Xeon).", "The learned potential PET-MAD, relaxation, and quasi-harmonic phonons in supercells (8-atom unit cell): 53 s on 4 vCPUs (Intel Xeon).", "The learned potential PET-OMat, relaxation, and quasi-harmonic phonons in supercells (8-atom unit cell): 39 s on 4 vCPUs (Intel Xeon).", "Together these used 79 vCPU-minutes."]}}